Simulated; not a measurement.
{"formula": "Rb2MnHf2Se6", "space_group": "C2/m", "property": "relaxed structure and formation energy", "method": {"name": "r²SCAN+rVV10", "program": "dft"}, "notes": ["A learned potential took the relaxation's first steps, and DFT finished it. No distortion of lower symmetry was looked for, except any that an order of spins or orbitals brings, so the crystal may be unstable against one.", "The values with spin–orbit coupling rest on a further run, with no atom moved and the spins started along c. All the others leave it out.", "The hull is built from a list of measured and predicted phases of these elements, in the same method. Most of those were relaxed by a learned potential and then loosely by DFT, which in a few left the potential's cell as it was.", "In our tests the cohesive energies of 22 transition metals missed by 0.4 eV per atom on average, and a compound carries its elements' errors in proportion.", "A label such as Se1 counts that element's sites, in the structure's order.", "Our list of phases has no other structure of this formula, so none was compared.", "Its gap is called direct or indirect in the zone of the magnetic cell, which is twice as large as the crystal's primitive cell and folds its bands.", "Without a U, the gap in r²SCAN+rVV10 of a compound with moments on an open d shell can be several times too narrow.", "r²SCAN+rVV10 can choose the wrong magnetic order, or give one to a crystal that really has none."], "values": {"formation_energy_eV_per_atom": -1.464, "energy_above_hull_meV_per_atom": 0, "cohesive_energy_eV_per_atom": 4.62, "band_gap_eV": 1.37, "gap_is_direct": false, "least_direct_gap_eV": 1.39, "density_g_per_cm3": 5.6, "volume_Å3_per_atom": 28.51, "magnetic_order": "antiferromagnetic", "kind_of_order_is_decided_in_this_method": true, "net_moment_μB_per_formula_unit": 0.0, "formation_energy_with_spin_orbit_eV_per_atom": -1.462, "band_gap_with_spin_orbit_eV": 1.36, "dimensions_of_bonding": 3, "is_polar": false, "nearest_neighbours_Å": {"Hf–Se": 2.67, "Mn–Se": 2.72, "Rb–Se": 3.37}, "neighbours": {"Rb": "6 Se (2 at 3.37 and 4 at 3.38 Å)", "Mn": "6 Se (4 at 2.72 and 2 at 2.76 Å) [MnSe₆ octahedron]", "Hf": "6 Se (4 at 2.67 and 2 at 2.68 Å) [HfSe₆ octahedron]", "Se1": "2 Hf at 2.67 Å, 1 Mn at 2.76 Å and 2 Rb at 3.38 Å", "Se2": "2 Hf at 2.67 and 2.68 Å, 1 Mn at 2.72 Å and 2 Rb at 3.37 and 3.38 Å"}, "shortest_distances_of_other_pairs_Å": {"Rb–Rb": 3.81, "Mn–Hf": 3.86, "Hf–Hf": 3.87}, "lowest_mixture_of_other_formulas": [{"formula": "HfSe2", "space_group": "P-3m1", "share_of_atoms": 0.364, "formation_energy_eV_per_atom": -1.545, "structure_is_from": "the Materials Project"}, {"formula": "Rb2HfSe3", "space_group": "Pnma", "share_of_atoms": 0.364, "formation_energy_eV_per_atom": -1.569, "structure_is_from": "Alexandria"}, {"formula": "Rb2Mn3Se4", "space_group": "Ibam", "share_of_atoms": 0.273, "formation_energy_eV_per_atom": -1.199, "structure_is_from": "the Materials Project"}], "energy_above_that_mixture_meV_per_atom": -4}, "structure": {"cell": {"a": 6.711, "b": 11.601, "c": 8.344, "beta": 105.1}, "sites": [["Rb", "4g", 0, 0.1642, 0], ["Mn", "2c", 0, 0, 0.5], ["Hf", "4h", 0, 0.333, 0.5], ["Se", "4i", 0.2826, 0, 0.3122], ["Se", "8j", 0.231, 0.1687, 0.6865]], "relaxed_in": "r²SCAN+rVV10", "before_relaxation": {"source": "a calculated one from the Alexandria database", "space_group": "C2/m", "cell": {"a": 6.751, "b": 11.726, "c": 8.489, "beta": 105.11}, "sites": [["Rb", "4g", 0, 0.1642, 0], ["Mn", "2c", 0, 0, 0.5], ["Hf", "4h", 0, 0.3328, 0.5], ["Se", "4i", 0.2804, 0, 0.3162], ["Se", "8j", 0.2306, 0.169, 0.6843]]}}, "notes_on_the_results": {"notes": ["Through its 6 Se, Mn shares edges with 6 Hf. Through its 6 Se, Hf shares edges with 3 Mn and 3 Hf. That count leaves out Rb.", "The formation energy is relative to bcc Rb, antiferromagnetic δ-Mn (lower in r²SCAN+rVV10 than its usual form), hcp Hf and trigonal Se.", "The relaxed crystal is itself among the listed phases, one from Alexandria."], "on_the_method": {"known_error": "On compounds with a large volume per atom in our tests, it missed measured formation enthalpies by 0.06 eV per atom and volumes by 1.7% on average. Its competing phases and elements may have used any of our builds. Put on one zero, their energies agreed within 0.13 meV per atom in nine of ten, but about one magnetic run in fifty ended in another state."}}, "run_times": {"relaxation_and_ground_state": ["The learned potential PET-OMat, first guess at the structure, which DFT may not use (11 atoms): 8 s on 4 vCPUs (Intel Xeon).", "r²SCAN+rVV10 single point, 6 runs (11 atoms, spin-polarised): from 7 s (3×3×3 k-mesh, light settings) to 21 s (24 k-points, light settings) on 4 vCPUs, summing to 64 s.", "r²SCAN+rVV10 single point, 8 runs (spin-polarised): from 8 s (22 atoms, 12 k-points, light settings) to 24 s (11 atoms, 144 k-points) on 16 vCPUs, summing to 2.0 min.", "r²SCAN+rVV10 relaxation (11 atoms, 30 k-points, spin-polarised, 5 steps): 14 s on 16 vCPUs (Intel Xeon).", "r²SCAN+rVV10 single point (22 atoms, 72 k-points, spin-polarised): 4.9 min on 16 vCPUs (Intel Xeon).", "r²SCAN+rVV10 single point with band energies, 4 runs (22 atoms, spin-polarised): from 22 s (12 k-points, bands at 12 k-points) to 89 s (72 k-points, bands at 34 k-points) on 16 vCPUs, summing to 4.7 min.", "r²SCAN+rVV10+SOC single point with band energies (22 atoms, 12 k-points, bands at 12 k-points): 88 s on 16 vCPUs (Intel Xeon).", "Together these used 3.6 vCPU-hours."]}}